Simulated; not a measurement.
{"formula": "SrAlF5", "space_group": "I4/m", "property": "electric field gradients and quadrupole couplings", "method": {"name": "r²SCAN", "program": "dft", "known_error": "In our tests on 74 crystals, 83 quadrupole couplings of various elements lay typically 10% from the measured ones, and within 25% four times in five, though small ones can be far off."}, "notes": ["The gradients are for atoms at rest. Vzz is the tensor's principal value of largest size. A coupling is the size of eQVzz/h, for the isotope's tabulated quadrupole moment Q (Stone, IAEA, INDC(NDS)-0833, 2021). A site's number counts its element's sites in the structure's order.", "The remaining notes are on the crystal's structure and ground state.", "The gap of a halide in r²SCAN is typically 25 to 35% too narrow, by our tests."], "values": {"sites": {"Sr1": {"Vzz_1e21_V_per_m2": 5.5, "asymmetry": 0.65, "isotope": "87Sr", "quadrupole_coupling_size_MHz": 40.5, "highest_NQR_line_MHz": 6.52}, "Sr2": {"Vzz_1e21_V_per_m2": -6.15, "asymmetry": 0.79, "isotope": "87Sr", "quadrupole_coupling_size_MHz": 45.3, "highest_NQR_line_MHz": 7.16}, "Al1": {"Vzz_1e21_V_per_m2": -0.88, "asymmetry": 0.13, "Vzz_axis": "at right angles to c", "isotope": "27Al", "quadrupole_coupling_size_MHz": 3.13, "highest_NQR_line_MHz": 0.937}, "Al2": {"Vzz_1e21_V_per_m2": 1.62, "asymmetry": 0.0, "Vzz_axis": "along c (towards a neighbouring F)", "isotope": "27Al", "quadrupole_coupling_size_MHz": 5.75, "highest_NQR_line_MHz": 1.72}, "Al3": {"Vzz_1e21_V_per_m2": 0.7, "asymmetry": 0.75, "Vzz_axis": "at right angles to c (towards a neighbouring F)", "isotope": "27Al", "quadrupole_coupling_size_MHz": 2.49, "highest_NQR_line_MHz": 0.686}, "F1": {"Vzz_1e21_V_per_m2": 9.59, "asymmetry": 0.0}, "F2": {"Vzz_1e21_V_per_m2": 10.6, "asymmetry": 0.0}, "F3": {"Vzz_1e21_V_per_m2": 12.2, "asymmetry": 0.0}, "F4": {"Vzz_1e21_V_per_m2": 7.01, "asymmetry": 0.45}, "F5": {"Vzz_1e21_V_per_m2": 8.94, "asymmetry": 0.54}, "F6": {"Vzz_1e21_V_per_m2": 6.54, "asymmetry": 0.66}, "F7": {"Vzz_1e21_V_per_m2": 5.03, "asymmetry": 0.6}, "F8": {"Vzz_1e21_V_per_m2": 6.76, "asymmetry": 0.39}, "F9": {"Vzz_1e21_V_per_m2": 6.31, "asymmetry": 0.17}}}, "structure": {"cell": {"a": 14.127, "c": 7.146}, "sites": [["Sr", "8h", 0.0518, 0.2218, 0], ["Sr", "8h", 0.2536, 0.4307, 0], ["Al", "4c", 0, 0.5, 0], ["Al", "4e", 0, 0, 0.2523], ["Al", "8h", 0.1824, 0.6653, 0], ["F", "2a", 0, 0, 0], ["F", "2b", 0, 0, 0.5], ["F", "4d", 0, 0.5, 0.25], ["F", "8h", 0.065, 0.3905, 0], ["F", "8h", 0.1147, 0.5535, 0], ["F", "8h", 0.2308, 0.2545, 0], ["F", "16i", 0.0422, 0.881, 0.2425], ["F", "16i", 0.1012, 0.7096, 0.173], ["F", "16i", 0.1057, 0.2446, 0.3278]], "relaxed_in": "r²SCAN", "starting_structure": "a calculated one from the Materials Project"}, "ground_state": {"method": "r²SCAN", "program": "dft", "energy_above_hull_meV_per_atom": 11, "magnetic_order": "none"}, "notes_on_the_results": {"notes": ["By Löwdin's projections, Al1's p orbital along the axis of Vzz holds 0.37 electrons, and the two across it 0.35 each on average; Al2's p orbital along the axis of Vzz holds 0.36 electrons, and the two across it 0.38 each on average; Al3's p orbital along the axis of Vzz holds 0.36 electrons, and the two across it 0.37 each on average. These counts move charge from anions to cations, so they compare only between sites with like neighbours, and to about 0.03 electron. In our tests an imbalance of under 0.2 electron followed the gradient poorly.", "The remaining notes are on the crystal's structure and ground state.", "The crystal's relaxation began in space group I4 with 56 atoms in the primitive cell, and ended within 0.03 Å of the higher symmetry of space group I4/m.", "The crystal lies 11 meV per atom above another structure of this formula, a measured one (COD 1545625) in space group P2_1/c."]}, "run_times": {"this_property": ["r²SCAN single point with electric field gradients (56 atoms, 81 k-points): 37 s on 16 vCPUs (Intel Xeon).", "r²SCAN single point (56 atoms, 81 k-points): 95 s on 16 vCPUs (Intel Xeon).", "Together these used 35 vCPU-minutes."]}}